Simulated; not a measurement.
{"formula": "K4N2Br3", "space_group": "C2/c", "property": "relaxed structure and formation energy", "method": {"name": "r²SCAN+rVV10", "program": "dft"}, "notes": ["The hull is built from a list of measured and predicted phases of these elements, in the same method. Most of those were relaxed by a learned potential and then loosely by DFT, which in a few left the potential's cell as it was.", "A label such as K1 counts that element's sites, in the structure's order.", "The formation energy is relative to bcc K, N₂ molecules and solid Br₂.", "Our list of phases has no other structure of this formula, so none was compared.", "r²SCAN+rVV10 can choose the wrong magnetic order, or give one to a crystal that really has none."], "caution": "Some of these results are doubtful; see the notes after them.", "values": {"formation_energy_eV_per_atom": -1.345, "energy_above_hull_meV_per_atom": 63, "cohesive_energy_eV_per_atom": 3.31, "band_gap_eV": 0.85, "gap_is_direct": false, "least_direct_gap_eV": 0.88, "density_g_per_cm3": 2.56, "volume_Å3_per_atom": 30.54, "magnetic_order": "ferromagnetic", "kind_of_order_is_decided_in_this_method": false, "net_moment_μB_per_formula_unit": 1.0, "dimensions_of_bonding": 3, "is_polar": false, "nearest_neighbours_Å": {"N–N": 1.17, "K–N": 2.77, "K–Br": 3.15}, "neighbours": {"K1": "1 N at 2.77 Å and 5 Br at 3.15 to 3.44 Å [KNBr₅ octahedron, angles 76 to 120°; 1 more N at 3.46 Å]", "K2": "3 N (1 at 2.82, 1 at 2.99 and 1 at 3.08 Å) and 4 Br at 3.21 to 3.46 Å", "N": "1 N at 1.17 Å and 4 K at 2.77 to 3.08 Å", "Br1": "6 K (2 at 3.21, 2 at 3.29 and 2 at 3.46 Å)", "Br2": "6 K at 3.15 to 3.44 Å"}, "shortest_distances_of_other_pairs_Å": {"K–K": 3.86}, "lowest_mixture_of_other_formulas": [{"formula": "KBr", "space_group": "Fm-3m", "share_of_atoms": 0.667, "formation_energy_eV_per_atom": -1.979, "structure_is_from": "the Materials Project"}, {"formula": "KN2", "space_group": "Immm", "share_of_atoms": 0.333, "formation_energy_eV_per_atom": -0.264, "structure_is_from": "Alexandria"}], "energy_above_that_mixture_meV_per_atom": 63}, "structure": {"cell": {"a": 15.352, "b": 8.781, "c": 8.165, "beta": 92.59}, "sites": [["K", "8f", 0.0506, 0.226, 0.0116], ["K", "8f", 0.2193, 0.4268, 0.303], ["N", "8f", 0.2243, 0.2908, 0.968], ["Br", "4e", 0, 0.5114, 0.25], ["Br", "8f", 0.1321, 0.1023, 0.3876]], "relaxed_in": "r²SCAN+rVV10", "before_relaxation": {"source": "a calculated one from the Alexandria database", "space_group": "C2/c", "cell": {"a": 15.718, "b": 8.914, "c": 8.552, "beta": 92.18}, "sites": [["K", "8f", 0.0496, 0.2308, 0.0152], ["K", "8f", 0.2223, 0.4274, 0.304], ["N", "8f", 0.2241, 0.292, 0.9734], ["Br", "4e", 0, 0.5161, 0.25], ["Br", "8f", 0.1324, 0.1038, 0.3896]]}}, "notes_on_the_results": {"notes": ["DFT reaches this structure both by itself and after a learned potential has taken the relaxation's first steps. No distortion of lower symmetry was looked for, except any that an order of spins or orbitals brings, so the crystal may be unstable against one.", "The magnetic order is undecided, since the lowest states are too close to rank with confidence.", "The band gap is indirect, from Γ to the zone-boundary point k = (0.5, 0.5, −0.5). Both edges of the gap belong to the majority spin. The least direct gap within one spin lies at Γ. Here k is in the reciprocal axes of the conventional cell.", "Where a spin is spread over several atoms, as here, the gap in r²SCAN+rVV10 was typically about half of HSE06's in our tests."], "on_the_method": {"known_error": "On compounds with a large volume per atom in our tests, it missed measured formation enthalpies by 0.06 eV per atom and volumes by 1.7% on average. Its competing phases and elements may have used any of our builds. Put on one zero, their energies agreed within 0.13 meV per atom in nine of ten, but about one magnetic run in fifty ended in another state."}}, "run_times": {"relaxation_and_ground_state": ["The learned potential PET-MAD, first guess at the structure, which DFT may not use (18 atoms): 21 s on 4 vCPUs (AMD EPYC).", "r²SCAN+rVV10 single point, 12 runs: from 4 s (18 atoms, 24 k-points, spin-polarised, light settings) to 53 s (36 atoms, 18 k-points, spin-polarised, light settings) on 16 vCPUs, summing to 3.3 min.", "r²SCAN+rVV10 single point (18 atoms, 24 k-points, light settings): 20 s on 4 vCPUs (Intel Xeon).", "r²SCAN+rVV10 relaxation, 4 runs (18 atoms): from 12 s (84 k-points, 2 steps) to 21 s (18 k-points, spin-polarised, 4 steps) on 16 vCPUs, summing to 64 s.", "r²SCAN+rVV10 single point with band energies, 2 runs (18 atoms, 84 k-points, spin-polarised): 28 s (bands at 28 k-points) and 48 s (bands at 85 k-points) on 16 vCPUs (Intel Xeon).", "Together these used 93 vCPU-minutes."]}}